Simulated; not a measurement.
{"formula": "Ba4InGe", "space_group": "P-1", "property": "a calculation that gave no result", "of": {"calculation": "a search for hops in a learned potential", "settings": {"ion": "Ba", "by": "vacancy"}}, "method": {"name": "a search for hops in a learned potential, for the crystal as relaxed in r²SCAN", "program": "UPET 0.3.1, and the DFT code"}, "caution": "The crystal's structure or ground state is in some doubt; see the notes after the results.", "structure": {"cell": {"a": 7.032, "b": 8.862, "c": 9.656, "alpha": 113.39, "beta": 102.43, "gamma": 96.9}, "sites": [["Ba", "2i", 0.0315, 0.2737, 0.4607], ["Ba", "2i", 0.0961, 0.2176, 0.8553], ["Ba", "2i", 0.3951, 0.6143, 0.2623], ["Ba", "2i", 0.438, 0.0802, 0.2109], ["In", "2i", 0.2087, 0.6422, 0.8698], ["Ge", "2i", 0.3077, 0.9957, 0.4935]], "relaxed_in": "r²SCAN", "starting_structure": "a calculated one from the Alexandria database"}, "ground_state": {"method": "r²SCAN", "program": "dft", "energy_above_hull_meV_per_atom": 52, "magnetic_order": "ferrimagnetic"}, "notes_on_the_results": {"notes": ["No barrier is given for Ba by vacancies, since the search in the learned potential failed to reach the saddle of a hop that may decide the barrier. So DFT had no sound path to calculate. The search ran in the learned potential PET-OMat, in a supercell of 48 atoms that repeats every 10.6 Å, with the crystal's lattice held. The vacancy and its saddles were then relaxed again in a cell of 288 atoms (23.8 Å), whose energies are given. The vacancy is lowest at Ba2. It is as low when split, with one Ba between two empty sites, Ba1 and Ba2, that lie 4.05 Å apart (that Ba has 2 Ge at 3.32 to 3.36 Å and 5 Ba at 3.80 to 4.44 Å); 0.01 eV higher when spread out, with 2 Ba atoms off their sites in place of 3, whose sites span 7.60 Å; 0.38 eV higher at Ba3; and 0.41 eV higher at Ba4. A plain vacancy at Ba1 isn't stable. Energies are counted from the vacancy's lowest form. The vacancy's lowest hops are one from the spread-out form on Ba1/Ba1/Ba2 to the spread-out form on Ba1/Ba1/Ba2, in which 3 atoms move together, by 1.48, 1.40 and 1.40 Å, with its saddle at 0.08 eV; one from the split form on Ba1/Ba2 to Ba2, of 2.72 Å, at 0.10 eV; one from Ba2 to the spread-out form on Ba1/Ba1/Ba2, in which 2 atoms move together, by 2.70 and 1.20 Å, at 0.10 eV; one from Ba2 to the spread-out form on Ba1/Ba1/Ba2, in which 3 atoms move, but not in step, by 3.97, 2.67 and 1.40 Å, at 0.20 eV; one from Ba2 to Ba3, of 3.99 Å, at 0.42 eV. Of 58 candidate hops, 30 were followed to a saddle. The search dropped 4 of the 58 beforehand, for lying over about 5 eV halfway or for sliding to another resting place. As the potential relaxes them, without DFT, the hops that it followed to a saddle cross the crystal along b at 0.20 eV, which is at best an upper limit. That figure doesn't count as a value. Halfway along, and roughly relaxed by the potential in the smaller cell, 3 hops whose saddles weren't reached lie at 0.03 eV, 0.04 eV and 0.18 eV. The search broke down there, so that is no result. Every barrier, place, length and energy here, but the perfect crystal's, comes from structures that the learned potential relaxed and DFT didn't. Fixed settings of the search for hops, unless a run says otherwise: BFGS relaxes the defect's forms to 0.015 eV/Å or for 150 steps, whichever comes first. Each hop is first relaxed halfway along, in up to 5 of the roomiest ways past the atoms in between. Only hops that may bear on a barrier, and a few more, get a band, by one of those ways. Another way gets one only if its middle lies below that band's top, so a lower way can be missed. A band starts with 5 to 9 images between its ends, and has springs of 1 eV/Å² and the improved tangent. FIRE moves it to 0.3 eV/Å or for 25 steps, and then, with its top image climbing and looser limits for the others, to 0.04 eV/Å or for 80 steps. A band that passes a resting place is split there. A top image that hasn't settled is then moved on its own, by BFGS. A hop is given up if its ends relax to other places, if over 0.12 eV/Å is left on its top image, or if an atom jumps over 2.2 Å between images. In a larger cell BFGS relaxes each form and saddle to 0.01 eV/Å or for 110 steps, with a saddle kept from moving along its unstable mode, or along its band if none is found. It counts as lost there if its fastest atom's distance to one of its 4 nearest neighbours changes by over 0.3 Å. Any band still running 120 minutes into the search is stopped, and so is any relaxation at 180 minutes. Fixed settings of the denser bands in PET-OMat: up to 12 hops that still have no saddle, and may decide the easiest path or the barrier that was asked for, get such bands from two starts, and keep the lower. Those have 7 to 35 images between their ends, whatever number the run has set, and springs of 5 eV/Å². FIRE moves them whole for up to 250 steps, and only then do their top images climb, by BFGS. They are given up 220 minutes into the search, and in this potential the search's other two limits on time are 180 minutes longer than usual. Within one search, any second potential only recalculates the energies, with no atom moved, and its figures aren't given here.", "The remaining notes are on the crystal's structure and ground state.", "The crystal's relaxation began in space group C2/c with 12 atoms in the primitive cell, and didn't keep that symmetry.", "DFT often gives a metal weak moments that the real one lacks, so this one's may not be real."]}, "run_times": {"this_calculation": ["The learned potential PET-OMat, relaxations and nudged elastic bands for a vacancy's hops, then single points of the smaller cell in MACE-MPA-0 (47 atoms, at least 30 paths, minima and saddles relaxed again with 287 atoms): 14 min on 16 vCPUs (AMD EPYC)."]}}